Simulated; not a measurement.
{"formula": "In2AlCrSe6", "space_group": "C2/c", "property": "band gap", "method": {"name": "HSE06, without phonons or spin–orbit coupling", "program": "dft", "known_error": "In our tests on 44 magnetic insulators of 3d metals, HSE06 missed the measured gap, mostly an edge of absorption, by 0.7 eV on average, and was usually too wide."}, "notes": ["Whether the gap is direct is judged in the zone of the magnetic cell, which is twice as large as the crystal's primitive cell and folds its bands.", "HSE06 can open a false gap in a magnetic chalcogenide, pnictide or intermetallic compound of V, Cr, Fe, Co or Ni that is really a metal, or make a real gap far too wide: in one of our tests three times the measured one.", "HSE06 with spin–orbit coupling isn't set up here for magnets.", "Spin–orbit coupling, which is left out, may change this gap.", "The remaining notes are on the crystal's structure and ground state.", "r²SCAN can choose the wrong magnetic order, or give one to a crystal that really has none."], "structure": {"cell": {"a": 12.681, "b": 11.6, "c": 6.72, "beta": 99.46}, "sites": [["In", "8f", 0.179, 0.0975, 0.2906], ["Al", "4e", 0, 0.7494, 0.25], ["Cr", "4e", 0, 0.4159, 0.25], ["Se", "8f", 0.1055, 0.4165, 0.614], ["Se", "8f", 0.1176, 0.2788, 0.0874], ["Se", "8f", 0.1302, 0.1046, 0.6455]], "relaxed_in": "r²SCAN", "starting_structure": "a calculated one from the Alexandria database"}, "values": {"band_gap_eV": 1.37, "gap_type": "indirect", "least_direct_gap_eV": 1.41, "band_gap_with_spin_orbit_eV": null}, "ground_state": {"method": "r²SCAN", "program": "dft", "energy_above_hull_meV_per_atom": 78, "band_gap_eV": 0.85, "magnetic_order": "antiferromagnetic"}, "run_times": {"this_property": ["HSE06 single point with band energies (40 atoms, 4 k-points, bands at 9 k-points, spin-polarised): 1.7 min on 32 vCPUs (AMD EPYC)."]}}